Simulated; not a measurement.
{"film": "amorphous In–Ga–Zn oxide (In:Ga:Zn = 5:1:3)", "defect": "one added H", "method": "Plane-wave PAW DFT in VASP 6.6.1, with the potentials In_d, Ga_d_GW, Zn, O and H, at 450 eV, in a periodic amorphous cell of about 72 metal atoms, made self-consistent at the one k-point (¼, ¼, ¼). Each run begins with a rough one in PBEsol, which in a charged cell gives a BRMIX warning, as it starts from neutral atoms. Every run is a single point at a structure that r²SCAN relaxed in our DFT code, in a cell that a learned potential had quenched. A defect's structure is a minimum from a search about one site. It needn't be the lowest there, nor its charge the stable one. The cell has one defect for about 100 O, and a uniform background cancels any charge. Its O are matched to the perfect film's by the least movement, which also names any vacant site, and a distance from the defect is from the nearest of that site and its H. r²SCAN and LAK are meta-GGAs, and HSE06 is a screened hybrid. A quadrupole coupling, as NMR sees it, is C_Q = eQV_zz/h, where V_zz is the largest principal value in size of the electric field gradient at the nucleus, with the atoms at rest and no spin. η is that tensor's asymmetry, from 0 to 1, and near 1 the sign of C_Q means little. Q is 2.85783 for ²H, −25.58 for ¹⁷O, 772 for ¹¹⁵In, 107 for ⁷¹Ga and 122 for ⁶⁷Zn, in mb (Pyykkö, Mol. Phys. 116, 1328, 2018), the last good to 8%. The cores are frozen, so their polarisation is left out. The atoms described are any H, any hydroxyl's O, the nearest metal to any H on metal and, where electrons are trapped, the nearby metal or pair of metals whose spheres gain most s electrons in r²SCAN. Beside an H, those must also match the metals that hold the electrons in our DFT code. If that leaves no O or no metal, the most changed one is added, which is that within 4 Å whose 1s level the defect moves most, up or down. In, Ga and Zn count as bonded to O within 2.65, 2.35 and 2.5 Å, and to H within 2.45, 2.2 and 2.25, and H to O within 1.3.", "film's_making": "The film is modelled by 6 cubic, periodic and stoichiometric cells of 168 atoms, with no surface and no hydrogen of their own. A learned potential cooled each from a melt, at 10 K/ps from 1,900 to 700 K, at no pressure. 2 more of this film's cells were dropped for beginning to crystallise. r²SCAN relaxed the cells to zero pressure, though a cube keeps a shear stress of about 1 GPa, and aged them: it put a vacancy (neutral, and +2) or a proton at each O, or a hydride beside each metal atom, relaxed, undid that and relaxed again, and kept any form that was over 0.04 eV lower with no O–O or metal–metal bond. A wider search can still find lower ones. A sputtered or ALD film isn't made so, and its structure may differ.", "known_errors": "Against PySCF's r²SCAN with all electrons in 11 small molecules, the gradients at In, Ga and Zn were on average 10 to 12% too small with the usual potentials, and 2 to 4% with semicore ones, which free the next s and p shells. With either they were about 4% too small at O, and 3% too large at H. In four cells of amorphous InGaZnO₄, semicore potentials raised In's by 10%, Ga's by 9% and Zn's by 4%. No value here is corrected for that. In five defects' cells with the usual potentials, a cutoff of 600 eV or four k-points moved an element's in r²SCAN by under 1% on average. No larger cell was tried, and no second code has repeated a film.", "lab_check": "Against seven measured couplings of Zn, Ga and O in crystalline oxides and hydroxides, r²SCAN's median miss was 20%, which misses our bar of 15%, LAK's 20% and HSE06's 18%. r²SCAN's were 20 to 26% too small at three Ga, 43% at the one Zn, and up to 17% too large at three O. With semicore potentials, which we tried afterwards, its median miss was 18%. We found none at In or H, or in a film.", "series": "Quadrupole couplings: added H atoms in amorphous In–Ga–Zn oxide (In:Ga:Zn = 5:1:3)", "cell": {"name": "cell 6, site 143", "atoms_with_no_defect": "In40 Ga8 Zn24 O96", "side_Å": 12.89, "film's_density_g/cm³": 6.31}, "charge": "+1", "hydrogen_is": "a hydroxyl", "atoms_within_4_Å_of_the_defect_or_described_below,_by_their_numbers_in_this_cell,_xyz_in_Å": "H 168: 0.00 0.00 0.00; O 125: 0.30 -1.00 -0.08; O 83: -0.46 1.38 0.16; O 133: 2.32 0.65 0.69; In 19: -1.31 -1.96 -1.05; In 34: 1.46 -1.17 1.85; In 27: 2.35 -0.37 -1.24; In 14: -1.49 1.10 2.03; In 39: -2.06 1.48 -1.25; In 0: 1.18 2.52 0.91; O 113: -0.34 -0.56 2.96; O 143: -1.92 -0.29 -2.33; O 148: 1.10 -1.09 -2.80; O 163: -3.11 0.82 0.49; O 128: -2.22 -2.14 1.71; O 160: 0.39 2.09 2.85; O 98: 2.77 -2.25 0.50; O 123: 2.52 1.60 -2.19; Ga 47: -3.47 -0.94 1.00; O 94: -0.53 -3.85 -0.16; O 90: -3.41 -1.87 -0.65; O 91: 1.19 3.74 -0.77", "nuclei": [{"nucleus": "²H of atom 168", "is": "a hydroxyl's H", "neighbours_(and_how_many_O_each_metal_has)": "nearest O at 1.042 and 1.46 Å; its O has In at 2.12 Å (5 O), In at 2.25 Å (6 O), In at 2.44 Å (6 O)", "C_Q_MHz": {"r²SCAN": 0.112, "LAK": 0.106, "HSE06": 0.111}, "η": {"r²SCAN": 0.11, "LAK": 0.12, "HSE06": 0.11}}, {"nucleus": "¹⁷O of atom 125", "is": "a hydroxyl's O", "neighbours_(and_how_many_O_each_metal_has)": "In at 2.12 Å (5 O), In at 2.25 Å (6 O), In at 2.44 Å (6 O); H at 1.042 Å", "from_the_defect_Å": 1.04, "in_the_perfect_film": "In at 2.07 Å (5 O), In at 2.18 Å (6 O), In at 2.23 Å (5 O), In at 2.47 Å (6 O)", "moved_from_there_Å": 0.62, "in_the_perfect_film_in_r²SCAN": {"C_Q_MHz": -3.55, "η": 0.82}, "C_Q_MHz": {"r²SCAN": 3.52, "LAK": 3.51, "HSE06": 3.62}, "η": {"r²SCAN": 0.39, "LAK": 0.54, "HSE06": 0.35}}, {"nucleus": "¹¹⁵In of atom 27", "is": "the most changed metal within 4 Å", "neighbours": "O at 2.12, 2.14, 2.18, 2.19, 2.44 and 2.59 Å; nearest metal Zn at 3.31 Å", "from_the_defect_Å": 2.68, "in_the_perfect_film": "O at 2.11, 2.17, 2.19, 2.19 and 2.23 Å; nearest metal In at 3.25 Å", "moved_from_there_Å": 0.19, "in_the_perfect_film_in_r²SCAN": {"C_Q_MHz": 169, "η": 0.96}, "C_Q_MHz": {"r²SCAN": -190, "LAK": -188, "HSE06": -199}, "η": {"r²SCAN": 0.42, "LAK": 0.43, "HSE06": 0.42}}], "other_atoms_within_4_Å": {"columns": "the atom (and its neighbours), its distance from the defect in Å, C_Q in MHz in the perfect film in r²SCAN, the same here in r²SCAN, LAK and HSE06, and η here in r²SCAN", "rows": ["O 83 (In3) 1.46 4.16 2.22 -1.97 2.46 0.94", "O 133 (In3Zn) 2.50 -1.65 -1.91 -1.81 -2.05 0.30", "In 19 (5 O) 2.58 -201 156 154 164 0.29", "In 34 (6 O) 2.63 -171 -178 -177 -190 0.75", "In 14 (6 O) 2.75 162 -118 -117 -124 0.86", "In 39 (5 O) 2.83 -178 -214 -214 -226 0.92", "In 0 (5 O) 2.93 291 283 279 296 0.31", "O 113 (In3Ga) 3.03 1.77 -1.90 -1.83 -1.97 0.93", "O 143 (In2Zn2) 3.04 3.39 3.21 2.98 3.38 0.41", "O 148 (In3) 3.20 4.92 5.21 4.86 5.46 0.34", "O 163 (In3Ga) 3.26 -2.65 -2.40 -2.32 -2.46 0.46", "O 128 (InGa2) 3.53 -4.18 -4.27 -3.99 -4.49 0.83", "O 160 (In3Zn, was In4Zn) 3.55 3.17 3.01 2.88 3.15 0.43", "O 98 (In4, was In3) 3.60 3.60 2.83 2.70 2.92 0.28", "O 123 (In2Zn2) 3.70 3.20 3.02 2.86 3.23 0.56", "Ga 47 (5 O) 3.73 10.6 10.0 10.2 10.3 0.91", "O 94 (In4) 3.88 1.56 -0.98 -0.95 -1.06 0.94", "O 90 (InGaZn2) 3.94 2.85 2.79 2.61 2.92 0.67", "O 91 (In2Zn2) 4.00 2.24 2.18 2.03 2.32 0.77"]}, "run_times": ["r²SCAN ground state, with core levels and field gradients, in VASP, 2 runs (168 to 169 atoms): 594 to 766 s each on 16 vCPUs (AMD EPYC, Intel Xeon).", "LAK ground state, with core levels and field gradients, in VASP (169 atoms): 922 s on 16 vCPUs (AMD EPYC).", "HSE06 ground state, with core levels and field gradients, in VASP (169 atoms): 3,070 s on 16 vCPUs (AMD EPYC)."]}